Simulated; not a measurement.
{"formula": "Y2Pt4Al3Sn", "space_group": "P-4m2", "property": "orbital make-up of the electronic states", "method": {"name": "r²SCAN, with Löwdin's projections of the states", "program": "our DFT code", "known_error": "In our tests on 61 crystals, our DFT code and VASP agreed within 0.05 eV on a centre and 1 point on a share nine times in ten, but another choice of orbitals often changes a share by 10 to 60% of itself, and typically moves a centre by 0.1 eV, or by 0.3 for an early metal's d and 0.7 for a metal's p."}, "notes": ["Our DFT code projects the states on free atoms' orbitals, made orthogonal by Löwdin's method, and our own script averages over energy, so counts and shares are approximate.", "A shell's centre is the mean energy of the middle 80% of its filled states, over all its element's atoms, and its marks are the means around their 10% and 90% points. Its count includes its share of the bonds, so a formally empty shell has one too.", "Energies are from the Fermi level, and states are counted down to −12 eV, or −17 for Y 4d, Al 3p, Sn 5s and Sn 5p. A shell may have gaps between its marks, so its centre is a mean and needn't be a level. Weight in a distant band can pull a mark far out, and the centre too.", "Densities of states are of both spins, and are converged to about 5%, except beside narrow peaks and in dips. Those at the Fermi level are averaged over about 0.1 eV, so beside a steep edge they take in its tail.", "The rest of the states lies in shells that aren't named, such as most elements' outer s, or in no orbital, as between the atoms. Most metals' empty p shells aren't projected on, so their neighbours' counts and shares take in part of that weight.", "The d shell of Y is wide enough to take in part of the neighbours' states, so its weight in the filled states and at the Fermi level can be too high.", "These states are calculated without spin–orbit coupling, which would split Pt 5d and Sn 5p."], "structure": {"cell": {"a": 4.193, "c": 10.773}, "sites": [["Y", "2g", 0, 0.5, 0.2462], ["Pt", "1a", 0, 0, 0], ["Pt", "1b", 0.5, 0.5, 0], ["Pt", "2g", 0, 0.5, 0.6494], ["Al", "1c", 0.5, 0.5, 0.5], ["Al", "2g", 0, 0.5, 0.8734], ["Sn", "1d", 0, 0, 0.5]], "relaxed_in": "r²SCAN", "starting_structure": "a calculated one from the Alexandria database"}, "values": {"filled_shells": {"Y 4d": {"electrons_per_atom": 1.9, "centre_eV": -2.66, "lower_mark_eV": -6.5, "upper_mark_eV": -0.3}, "Pt 5d": {"electrons_per_atom": 9.0, "centre_eV": -4.01, "lower_mark_eV": -5.7, "upper_mark_eV": -2.4}, "Al 3p": {"electrons_per_atom": 2.3, "centre_eV": -3.59, "lower_mark_eV": -7.3, "upper_mark_eV": -0.6}, "Sn 5s": {"electrons_per_atom": 1.2, "centre_eV": -8.45, "lower_mark_eV": -10.6, "upper_mark_eV": -2.6}, "Sn 5p": {"electrons_per_atom": 2.9, "centre_eV": -3.91, "lower_mark_eV": -7.3, "upper_mark_eV": -0.6}}, "states_at_the_fermi_level_per_eV_per_atom": 0.43, "mean_states_per_eV_per_atom_in_ranges_from_the_fermi_level": {"−1.5 to 0 eV": 0.43, "−0.3 to 0 eV": 0.36, "0 to 0.3 eV": 0.49, "0 to 1.5 eV": 0.42}, "shares_at_the_fermi_level_percent": {"Y 4d": 29, "Pt 5d": 29, "Al 3p": 24, "Sn 5p": 6, "the rest": 12}, "states_at_the_fermi_level_per_eV_per_atom_of_its_element": {"Y 4d": 0.63, "Pt 5d": 0.32, "Al 3p": 0.35, "Sn 5s": 0.011, "Sn 5p": 0.24}}, "ground_state": {"method": "r²SCAN", "program": "our DFT code", "energy_above_hull_meV_per_atom": 69, "magnetic_order": "none"}, "notes_on_the_results": {"notes": ["Within 1.5 eV of the Fermi level the density of states, per eV and atom and averaged over about 0.1 eV, is highest (0.64) at −0.55 eV. It stays above half of that from −1.83 to +1.08 eV, which reaches beyond those 1.5 eV. Within 1.5 eV of the Fermi level it is lowest (0.28) at +1.15 eV."]}, "run_times": {"this_property": ["Our DFT code, r²SCAN single point with density of states (10 atoms, 324 k-points, 1,536-point k-mesh for the density of states): 23 s on 16 vCPUs (AMD EPYC)."]}}